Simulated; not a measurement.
{"formula": "AgGaTeS", "space_group": "Cc", "property": "band gap", "method": {"name": "HSE06, without phonons or spin–orbit coupling, but for the values that name the coupling", "program": "dft", "known_error": "In our tests on 80 compounds of Cu or Ag, HSE06 missed the measured gap by 0.35 eV on average, and was usually too narrow."}, "notes": ["The change that spin–orbit coupling makes to the gap is from HSE06 made self-consistent with it."], "structure": {"cell": {"a": 8.519, "b": 8.545, "c": 6.87, "beta": 125.84}, "sites": [["Ag", "4a", 0, 0.152, 0], ["Ga", "4a", 0.0377, 0.3894, 0.5004], ["Te", "4a", 0.1611, 0.1314, 0.7473], ["S", "4a", 0.1377, 0.3969, 0.253]], "relaxed_in": "r²SCAN+rVV10", "starting_structure": "a calculated one, made by putting other elements into a structure from the Materials Project or the Crystallography Open Database and relaxing it with the learned potential PET-OMat"}, "values": {"band_gap_eV": 1.63, "gap_type": "direct", "valence_top_at": "Γ", "conduction_bottom_at": "Γ", "least_direct_gap_eV": 1.63, "band_gap_with_spin_orbit_eV": 1.56, "least_direct_gap_with_spin_orbit_eV": 1.56}, "ground_state": {"method": "r²SCAN+rVV10", "program": "dft", "energy_above_hull_meV_per_atom": 27, "band_gap_eV": 1.09, "band_gap_with_spin_orbit_eV": 1.04, "magnetic_order": "none"}, "run_times": {"this_property": ["HSE06 single point with band energies (8 atoms, 75 k-points, bands at 4 k-points): 43 s on 16 vCPUs (AMD EPYC).", "HSE06 single point (8 atoms, 16 k-points): 10 s on 16 vCPUs (AMD EPYC).", "HSE06+SOC single point (8 atoms, 16 k-points): 46 s on 16 vCPUs (AMD EPYC).", "Together these used 26 vCPU-minutes."]}}